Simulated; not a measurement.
{"formula": "CsEr2Cu3Se5", "space_group": "Cmcm", "property": "refractive index and optical absorption", "method": {"name": "r²SCAN by independent particles, moved to HSE06's gap, without excitons, local fields, phonons or spin–orbit coupling", "program": "our DFT code", "known_error": "We have no test with 4f electrons held in the core, and in our tests on 54 other crystals with direct gaps over 1.2 eV, it missed the refractive index measured below the gap by 3% on average."}, "notes": ["The 4f electrons of Er are held in the core, so every transition from or to them is missing, and the real crystal can absorb light below these onsets.", "The onsets share the error of HSE06's gap. In our tests on 80 compounds of Cu or Ag, HSE06 missed the measured gap by 0.35 eV on average, and was usually too narrow.", "Coordinates of k are in the reciprocal axes of the conventional cell.", "The remaining notes are on the crystal's structure and ground state.", "Er is calculated as trivalent, with its 4f electrons held in the core, so their moment and levels are left out. Its PAW file is pslibrary's, regenerated with an added f projector that was set by agreement with VASP.", "r²SCAN puts Cu's and Ag's filled d levels too high, so such a compound's gap is typically 0.6 to 1.1 eV too narrow, and can close."], "structure": {"cell": {"a": 4.09, "b": 14.577, "c": 17.254}, "sites": [["Cs", "4c", 0, 0.0609, 0.25], ["Er", "8f", 0, 0.1932, 0.5919], ["Cu", "4c", 0, 0.344, 0.25], ["Cu", "8f", 0, 0.4184, 0.5316], ["Se", "4c", 0, 0.7628, 0.25], ["Se", "8f", 0, 0.1683, 0.0689], ["Se", "8f", 0, 0.4372, 0.1121]], "relaxed_in": "r²SCAN", "starting_structure": "a measured one from the Crystallography Open Database"}, "values": {"refractive_index_at_long_wavelengths": 2.7, "electronic_permittivity": 7.27, "refractive_index_at_589_nm": 3.03, "refractive_index_at_589_nm_by_polarisation": {"along a": 2.96, "along b": 2.98, "along c": 3.14}, "birefringence_at_long_wavelengths": 0.111, "birefringence_at_589_nm": 0.184, "abbe_number": null, "onset_of_direct_absorption_at_1_per_μm_eV": 2.42, "onset_above_band_gap_eV": 0.29, "onset_of_direct_absorption_at_10_per_μm_eV": 2.81, "direct_absorption_at_589_nm_per_μm": 0, "efficiency_of_an_ideal_solar_cell_0.5_μm_thick_by_direct_absorption_percent": 12.9}, "ground_state": {"method": "r²SCAN", "program": "our DFT code", "energy_above_hull_meV_per_atom": 6, "magnetic_order_without_4f_moments": "none"}, "notes_on_the_results": {"notes": ["Every transition is moved up by 0.62 eV, which makes the least direct gap 2.23 eV, as in HSE06. The band gap in HSE06 is 2.13 eV, and without phonons nothing is absorbed between the two.", "The transition across r²SCAN's least direct gap, at the zone-boundary point k = (0, 1, 0), is weak: its Kane energy 2|p|²/m is 0.22 eV, as a mean over polarisations (0.00 along a, 0.65 along b and 0.00 along c). The first transition at that point whose mean Kane energy is 1 eV or more lies 0.89 eV higher.", "Some polarisation reaches 1 per μm at 2.37 eV, and at 2.51 eV all of them do, a spread of 0.14 eV. By axis, it is first reached at 2.41 eV along a, 2.37 eV along b and 2.51 eV along c.", "Up to 9 eV, the mean ε₂, smoothed by 0.1 eV, has peaks of 9.0 at 3.4 eV and 7.7 at 6.5 eV.", "The mean index rises by 0.4284 from 656 to 486 nm, for an Abbe number of 4.7, which doesn't count, since the crystal absorbs at or near those wavelengths.", "Sunlight (AM1.5G) offers 12.0 mA/cm² above the band gap of 2.13 eV, of which a film 500 nm thick on a mirror, with no reflection at its front, absorbs 7.7 by direct transitions. With only the radiative loss of a perfect absorber with that gap, a film's efficiency would be 12.9%."]}, "run_times": {"this_property": ["Our DFT code, HSE06 single point with band energies (22 atoms, 20 k-points, bands at 4 k-points): 8.2 min on 16 vCPUs (AMD EPYC).", "Our DFT code, r²SCAN single point with independent-particle optics (22 atoms, 48 k-points, 24-point k-mesh for the optics, 283 bands, k·p interpolation between the k-points): 4.4 min on 4 vCPUs (AMD EPYC).", "Our DFT code, r²SCAN single point with independent-particle optics (22 atoms, 48 k-points, 1 k-point for the optics, 58 empty bands): 82 s on 4 vCPUs (AMD EPYC).", "Together these used 2.6 vCPU-hours."]}}